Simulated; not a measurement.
{"formula": "Ag2TeSeS2", "space_group": "Cc", "property": "band gap under pressure", "method": {"name": "r²SCAN+rVV10, from cells of slightly less and more volume with the shape and atoms relaxed, at 0 K", "program": "dft", "known_error": "In our tests of r²SCAN on nine mostly stiff crystals without moments, the gap's dE/d ln V was on average 1.0 eV from the measured one and its dE/dP 7 meV per GPa, though a soft crystal's error per GPa can be many times that."}, "notes": ["The slopes leave out spin–orbit coupling, which can change them.", "The remaining notes are on the crystal's structure and ground state.", "r²SCAN+rVV10 puts Cu's and Ag's filled d levels too high, so such a compound's gap is typically 0.6 to 1.1 eV too narrow, and can close."], "caution": "Some of these results are doubtful; see the notes after them.", "structure": {"cell": {"a": 6.896, "b": 11.611, "c": 7.983, "beta": 118.52}, "sites": [["Ag", "4a", 0, 0.0183, 0], ["Ag", "4a", 0.049, 0.2982, 0.5391], ["Te", "4a", 0.0299, 0.3433, 0.0321], ["Se", "4a", 0.4427, 0.019, 0.1672], ["S", "4a", 0.4239, 0.3709, 0.1944], ["S", "4a", 0.486, 0.3003, 0.7294]], "relaxed_in": "r²SCAN+rVV10", "starting_structure": "a calculated one from the Open Quantum Materials Database"}, "values": {"gap_slope_with_pressure_meV_per_GPa": null, "gap_slope_with_log_volume_eV": null, "least_direct_gap_slope_with_log_volume_eV": null, "hydrostatic_bulk_modulus_GPa": 16.8}, "ground_state": {"method": "r²SCAN+rVV10", "program": "dft", "energy_above_hull_meV_per_atom": 16, "band_gap_eV": 1.06, "band_gap_with_spin_orbit_eV": 1.02, "magnetic_order": "none"}, "notes_on_the_results": {"notes": ["With 2% less and more volume (steps of 0.02 in ln V), and the shape and atoms relaxed, the pressure changes by +0.28 and −0.39 GPa, which is a bulk modulus of 16.8 GPa. Each 1% of volume changes a by 0.11%, b by 0.02% and c by 0.05%, and the angles too.", "The r²SCAN+rVV10 gap changes by −118 meV when squeezed and by +133 meV when stretched. Those make no single slope. The squeezed side alone gives a dE/d ln V of 5.92 eV and the stretched side 6.65, and neither counts as a result.", "The least direct gap changes by −131 meV when squeezed and by +145 meV when stretched. Those make no single slope. The squeezed side alone gives a dE/d ln V of 6.56 eV and the stretched side 7.26, and neither counts as a result.", "The remaining notes are on the crystal's structure and ground state.", "Another structure of this formula, one from OQMD in space group Cc too but with its atoms arranged differently, lies 12 meV per atom below the crystal."]}, "run_times": {"this_property": ["r²SCAN+rVV10 relaxation in a fixed cell, 9 runs (12 atoms, 160 k-points): from 24 s (5 steps) to 93 s (6 steps) on 16 vCPUs, summing to 8.7 min.", "r²SCAN+rVV10 single point with band energies, 3 runs (12 atoms): from 6 s (32 k-points, bands at 57 k-points) to 14 s (32 k-points, bands at 45 k-points) on 16 vCPUs, summing to 28 s.", "Together these used 2.5 vCPU-hours."]}}